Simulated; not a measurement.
{"material": "PtSeS on ZrS₂", "family": "stacked monolayers of transition-metal dichalcogenides", "design": {"first": "ZrS2", "second": "PtSeS"}, "what": "The band offsets of one monolayer on another. The barrier for an electron is the second sheet's conduction edge less the first's, and for a hole the first's valence edge less the second's. Where a sheet's two faces are of different elements, the one named last faces the other sheet. A polar sheet's free structure may be given either way up. No sheet's stability was tested. Structures are Cartesian, in Å.", "method": "Each free sheet is relaxed in r²SCAN+rVV10 within its structure type, after a rough relaxation in PBEsol. Its band edges against the vacuum are HSE06's, with r²SCAN's shift by spin–orbit coupling. A slightly strained common cell, relaxed in r²SCAN+rVV10, adds the dipole that joining makes. It stands for a twisted or incommensurate stack, on which the spacing and binding depend. The sheets' mixing of states and screening of each other are left out, as are excitons, and an alloy is one ordered cell. All is in VASP, without spin polarisation.", "check_against_measurements": {"summary": "Five measured barriers for electrons, all between dichalcogenides of Mo, W or Pt, were missed by 0.07 eV on average, and the difference between two that share a sheet by 0.13 eV, against 0.29 for predicting no change. Three are differences of excitons' energies that neglect their binding, so are probably too small (Baranowski 2017, Catanzaro 2023, Zhao 2024), one is converted from a valence offset (Li 2021, with Goryca 2019's gaps), and the only one from tunnelling spectra was missed by 0.26 eV (Zhang 2025). No polar sheet, no sheet of Zr, Hf or Pd, and no gap or binding energy was checked.", "properties": {"barrier for electrons": {"bar": "missed, with only five measured junctions and four independent changes, where it asks for six of each (their error in a change was 0.13 eV, against 0.29 for predicting none)", "least_change_taken_as_resolved": "0.3 eV"}}, "failed": {"barrier for holes": "an error in a change of 1.12 eV, against a bar of 0.35 and 1.07 for predicting no change, mostly through three doubtful measurements among nine"}}, "caution": "Some of these results are doubtful; see the notes after them.", "first": {"name": "ZrS2", "formula": "ZrS2", "structure_type": "octahedra, like CdI₂", "edges_against_the_facing_vacuum_eV": {"r2SCAN": {"valence": -6.782, "conduction": -5.244}, "HSE06": {"valence": -7.099, "conduction": -5.074}, "HSE06_with_spin_orbit_shift": {"valence": -7.056, "conduction": -5.076}}, "edges_in_this_cell's_zone": ["Γ", "M"], "gap_eV": 1.981, "least_direct_gap_eV": 2.562, "vacuum_rise_from_far_to_facing_side_eV": -0.0, "before_relaxing": {"symbols": ["S", "Zr", "S"], "cell": [[3.6751, 0.0, 0.0], [-1.83755, 3.18273, 0.0], [0.0, 0.0, 16.900193]], "positions": [[-0.0, 2.12182, 7.0], [0.0, 0.0, 8.450097], [1.83755, 1.06091, 9.900193]]}, "relaxed": {"symbols": ["S", "Zr", "S"], "cell": [[3.678316, 0.0, 0.0], [-1.839158, 3.185515, 0.0], [0.0, 0.0, 16.88292]], "positions": [[-0.0, 2.123677, 7.0], [-0.0, 0.0, 8.44146], [1.839158, 1.061838, 9.88292]]}}, "second": {"name": "PtSeS", "formula": "PtSeS", "structure_type": "octahedra, like CdI₂", "edges_against_the_facing_vacuum_eV": {"r2SCAN": {"valence": -6.623, "conduction": -4.838}, "HSE06": {"valence": -6.923, "conduction": -4.655}, "HSE06_with_spin_orbit_shift": {"valence": -6.786, "conduction": -4.675}}, "edges_in_this_cell's_zone": ["Γ", "0.45 Å⁻¹ from Γ"], "gap_eV": 2.111, "least_direct_gap_eV": 2.29, "vacuum_rise_from_far_to_facing_side_eV": 0.744, "before_relaxing": {"symbols": ["S", "Pt", "Se"], "cell": [[3.4463, 0.0, 0.0], [-1.72315, 2.984583, 0.0], [0.0, 0.0, 16.970596]], "positions": [[-0.0, 1.989722, 7.0], [0.0, 0.0, 8.359818], [1.72315, 0.994861, 9.970596]]}, "relaxed": {"symbols": ["S", "Pt", "Se"], "cell": [[3.606292, 0.0, 0.0], [-1.803146, 3.12314, 0.0], [0.0, 0.0, 16.576884]], "positions": [[-0.0, 2.082093, 7.0], [-0.0, 0.0, 8.224162], [1.803146, 1.041047, 9.576884]]}}, "alignment": "type II, with electrons in ZrS₂ and holes in PtSeS, 1.73 eV apart", "barriers_from_first_into_second_eV": {"electron": 0.378, "hole": -0.248}, "stack": {"principal_strains": [[-0.0097, -0.0097], [0.01, 0.01]], "spacing_A": 3.248, "rigid_binding_meV_per_A2": 14.4, "rise_of_second_sheet_by_the_dipole_eV": -0.022, "before_relaxing": {"symbols": ["S", "Zr", "S", "S", "Zr", "S", "S", "Zr", "S", "S", "Zr", "S", "S", "Zr", "S", "S", "Zr", "S", "S", "Zr", "S", "S", "Pt", "Se", "S", "Pt", "Se", "S", "Pt", "Se", "S", "Pt", "Se", "S", "Pt", "Se", "S", "Pt", "Se", "S", "Pt", "Se"], "cell": [[9.637101, 0.0, 0.0], [-4.818551, 8.345974, 0.0], [0.0, 0.0, 22.861804]], "positions": [[4.130186, 0.794855, 7.0], [6.195279, 1.192282, 8.44146], [4.818551, 2.781992, 9.88292], [3.441821, 4.371701, 7.0], [5.506915, 4.769128, 8.44146], [4.130186, 6.358838, 9.88292], [0.688364, 1.987137, 7.0], [2.753457, 2.384564, 8.44146], [1.376729, 3.974274, 9.88292], [2.753456, 7.948547, 7.0], [0.0, 0.0, 8.44146], [8.260373, 1.589709, 9.88292], [-1e-06, 5.563983, 7.0], [2.065093, 5.96141, 8.44146], [0.688364, 7.55112, 9.88292], [6.883643, 3.179419, 7.0], [-0.688365, 3.576846, 8.44146], [-2.065093, 5.166556, 9.88292], [-3.441823, 6.756265, 7.0], [-1.376729, 7.153692, 8.44146], [2.065093, 0.397427, 9.88292], [5.816915, 0.964855, 13.28492], [7.193643, 2.554564, 14.509082], [5.12855, 2.951991, 15.861804], [3.063457, 3.349419, 13.28492], [4.440186, 4.939128, 14.509082], [2.375092, 5.336555, 15.861804], [-2.443458, 8.118547, 13.28492], [3.751822, 1.362282, 14.509082], [1.686728, 1.759709, 15.861804], [0.31, 5.733983, 13.28492], [1.686728, 7.323692, 14.509082], [-0.378365, 7.721119, 15.861804], [-0.378364, 2.157137, 13.28492], [0.998364, 3.746846, 14.509082], [-1.066729, 4.144273, 15.861804], [3.751822, 6.926265, 13.28492], [0.31, 0.17, 14.509082], [7.882008, 0.567427, 15.861804], [6.505279, 4.541701, 13.28492], [-1.755094, 6.13141, 14.509082], [5.816914, 6.528837, 15.861804]]}, "relaxed": {"symbols": ["S", "Zr", "S", "S", "Zr", "S", "S", "Zr", "S", "S", "Zr", "S", "S", "Zr", "S", "S", "Zr", "S", "S", "Zr", "S", "S", "Pt", "Se", "S", "Pt", "Se", "S", "Pt", "Se", "S", "Pt", "Se", "S", "Pt", "Se", "S", "Pt", "Se", "S", "Pt", "Se"], "cell": [[9.637101, 0.0, 0.0], [-4.818551, 8.345974, 0.0], [0.0, 0.0, 22.701416]], "positions": [[4.131325, 0.79454, 7.000549], [6.195003, 1.191978, 8.458737], [4.819663, 2.782736, 9.921644], [3.440546, 4.370432, 7.0], [5.507366, 4.768926, 8.459403], [4.132234, 6.355108, 9.907428], [0.687725, 1.98891, 7.00014], [2.752991, 2.385392, 8.459347], [1.376332, 3.97459, 9.923566], [2.752193, 7.948679, 7.000602], [-0.00014, 0.000167, 8.459389], [8.257432, 1.587069, 9.915526], [0.001037, 5.564098, 7.001553], [2.065079, 5.960295, 8.460155], [0.687444, 7.550798, 9.922126], [6.884034, 3.179852, 7.000466], [-0.688357, 3.577389, 8.459806], [-2.060783, 5.168068, 9.917244], [-3.440986, 6.755407, 7.000606], [-1.37586, 7.153773, 8.459838], [2.061976, 0.401525, 9.907816], [5.818304, 0.965735, 13.158754], [7.193699, 2.554682, 14.367111], [5.129556, 2.951812, 15.697956], [3.061254, 3.35063, 13.159787], [4.43947, 4.938517, 14.367882], [2.374918, 5.337912, 15.701416], [-2.440755, 8.11219, 13.171877], [3.753699, 1.362576, 14.366722], [1.688114, 1.759685, 15.69996], [0.309939, 5.732104, 13.158371], [1.684225, 7.324142, 14.368325], [-0.379582, 7.72131, 15.699812], [-0.371701, 2.161986, 13.165589], [0.999404, 3.747795, 14.369392], [-1.066318, 4.14293, 15.701015], [3.746756, 6.929934, 13.171985], [0.309694, 0.170701, 14.368576], [7.881086, 0.56746, 15.698986], [6.50111, 4.539337, 13.163267], [-1.75492, 6.129455, 14.36926], [5.816789, 6.528857, 15.699936]]}}, "notes_on_the_results": {"warnings": ["One barrier is too near zero for this method to settle the type of alignment."]}, "run_times": ["r²SCAN+rVV10 relaxation of a free sheet in VASP, on 9×9 k-points, 2 runs (3 atoms): 298 to 334 s each on 16 vCPUs (Intel Xeon).", "r²SCAN and HSE06 bands of a free sheet in VASP, on 12×12 k-points (3 atoms): 104 s on 16 vCPUs (Intel Xeon).", "r²SCAN bands of a free sheet with spin–orbit coupling in VASP, on 24×24 k-points (3 atoms): 201 s on 16 vCPUs (AMD EPYC).", "r²SCAN and HSE06 bands of a free sheet in VASP, on 18×18 k-points (3 atoms): 274 s on 16 vCPUs (AMD EPYC).", "r²SCAN bands of a free sheet with spin–orbit coupling in VASP, on 36×36 k-points (3 atoms): 374 s on 16 vCPUs (Intel Xeon).", "r²SCAN+rVV10 search for the stack's spacing in VASP, on 3×3 k-points (42 atoms): 1,872 s on 16 vCPUs (Intel Xeon).", "r²SCAN+rVV10 relaxation of the stack in VASP, on 3×3 k-points (42 atoms): 1,355 s on 16 vCPUs (AMD EPYC).", "r²SCAN+rVV10 energy and dipole of the stack in VASP, on 3×3 k-points (42 atoms): 694 s on 16 vCPUs (AMD EPYC).", "r²SCAN+rVV10 energy and dipole of the stack's lower sheet in VASP, on 3×3 k-points (21 atoms): 1,267 s on 16 vCPUs (Intel Xeon).", "r²SCAN+rVV10 energy and dipole of the stack's upper sheet in VASP, on 3×3 k-points (21 atoms): 324 s on 16 vCPUs (AMD EPYC)."]}